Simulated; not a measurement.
{"formula": "Sc2PdGe2", "space_group": "P4/mbm", "property": "orbital make-up of the electronic states", "method": {"name": "r²SCAN, with Löwdin's projections of the states", "program": "our DFT code", "known_error": "In our tests on 61 crystals, our DFT code and VASP agreed within 0.05 eV on a centre and 1 point on a share nine times in ten, but another choice of orbitals often changes a share by 10 to 60% of itself, and typically moves a centre by 0.1 eV, or by 0.3 for an early metal's d and 0.7 for a metal's p."}, "notes": ["Our DFT code projects the states on free atoms' orbitals, made orthogonal by Löwdin's method, and our own script averages over energy, so counts and shares are approximate.", "A shell's centre is the mean energy of the middle 80% of its filled states, over all its element's atoms, and its marks are the means around their 10% and 90% points. Its count includes its share of the bonds, so a formally empty shell has one too.", "Energies are from the Fermi level, and states are counted down to −12 eV, or −17 for Sc 3d, Ge 4s and Ge 4p. A shell may have gaps between its marks, so its centre is a mean and needn't be a level. Weight in a distant band can pull a mark far out, and the centre too.", "Densities of states are of both spins, and are converged to about 5%, except beside narrow peaks and in dips. Those at the Fermi level are averaged over about 0.1 eV, so beside a steep edge they take in its tail.", "The rest of the states lies in shells that aren't named, such as most elements' outer s, or in no orbital, as between the atoms. Most metals' empty p shells aren't projected on, so their neighbours' counts and shares take in part of that weight.", "The d shell of Sc is wide enough to take in part of the neighbours' states, so its weight in the filled states and at the Fermi level can be too high."], "structure": {"cell": {"a": 6.57, "c": 4.136}, "sites": [["Sc", "4g", 0.1694, 0.6694, 0], ["Pd", "2b", 0, 0, 0.5], ["Ge", "4h", 0.3624, 0.8624, 0.5]], "relaxed_in": "r²SCAN", "starting_structure": "a calculated one from the Alexandria database"}, "values": {"filled_shells": {"Sc 3d": {"electrons_per_atom": 1.9, "centre_eV": -1.98, "lower_mark_eV": -6.3, "upper_mark_eV": -0.2}, "Pd 4d": {"electrons_per_atom": 9.2, "centre_eV": -3.67, "lower_mark_eV": -5.1, "upper_mark_eV": -2.2}, "Ge 4s": {"electrons_per_atom": 1.4, "centre_eV": -9.24, "lower_mark_eV": -11.0, "upper_mark_eV": -4.9}, "Ge 4p": {"electrons_per_atom": 3.1, "centre_eV": -3.32, "lower_mark_eV": -6.3, "upper_mark_eV": -1.3}}, "states_at_the_fermi_level_per_eV_per_atom": 0.59, "mean_states_per_eV_per_atom_in_ranges_from_the_fermi_level": {"−1.5 to 0 eV": 0.41, "−0.3 to 0 eV": 0.54, "0 to 0.3 eV": 0.6, "0 to 1.5 eV": 0.49}, "shares_at_the_fermi_level_percent": {"Sc 3d": 58, "Ge 4p": 17, "Pd 4d": 13, "Ge 4s": 3, "the rest": 10}, "states_at_the_fermi_level_per_eV_per_atom_of_its_element": {"Sc 3d": 0.85, "Pd 4d": 0.37, "Ge 4s": 0.043, "Ge 4p": 0.25}}, "ground_state": {"method": "r²SCAN", "program": "our DFT code", "energy_above_hull_meV_per_atom": 27, "magnetic_order": "none"}, "notes_on_the_results": {"notes": ["Within 1.5 eV of the Fermi level the density of states, per eV and atom and averaged over about 0.1 eV, is highest (0.83) at the upper end of that range. Within 1.5 eV of the Fermi level it is lowest (0.22) at +0.70 eV."]}, "run_times": {"this_property": ["Our DFT code, r²SCAN single point with density of states (10 atoms, 324 k-points, 1,600-point k-mesh for the density of states): 17 s on 16 vCPUs (AMD EPYC)."]}}